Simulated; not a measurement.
{"formula": "Pb3Bi(PO4)3", "space_group": "Cc", "property": "relaxed structure and ground state", "method": {"name": "PBE", "program": "dft", "in_general": "The crystal is relaxed with density functional theory in a plane-wave PAW code, using PBE, a GGA functional, with spin. DFT starts from a learned potential's guess (PET-MAD or PET-OMat) where that lies near the starting structure, and from the starting structure too where the guess goes far. A few collinear magnetic orders are tried wherever a moment survives, and the relaxation keeps the starting symmetry unless such an order lowers it. All this is at 0 K, for perfectly ordered crystals, without zero-point energy, spin–orbit coupling, a Hubbard U or long-range dispersion forces.", "caveats": ["Spin–orbit coupling, which is left out, may narrow this gap. In our tests on 266 insulators with bismuth, pooled over methods from PBE and r²SCAN to hybrids and G₀W₀, it took 0.45 eV off the gap in the median, and up to 1.7.", "The real crystal is cubic, with Pb and Bi mixed on one site. This is an ordered model of it."]}, "structure": {"cell": {"a": 10.594, "b": 14.957, "c": 9.159, "beta": 125.27}, "sites": [["Pb", "4a", 0, 0.0045, 0], ["Pb", "4a", 0.0821, 0.4268, 0.8544], ["Pb", "4a", 0.1032, 0.2524, 0.1959], ["Bi", "4a", 0.3337, 0.1661, 0.8498], ["P", "4a", 0.2496, 0.37, 0.6023], ["P", "4a", 0.3139, 0.0616, 0.4781], ["P", "4a", 0.4462, 0.3102, 0.2205], ["O", "4a", 0.046, 0.1286, 0.685], ["O", "4a", 0.0806, 0.3422, 0.4436], ["O", "4a", 0.1573, 0.0766, 0.2965], ["O", "4a", 0.2536, 0.4064, 0.7631], ["O", "4a", 0.2727, 0.337, 0.1017], ["O", "4a", 0.2901, 0.0716, 0.6317], ["O", "4a", 0.3015, 0.4435, 0.528], ["O", "4a", 0.3522, 0.2843, 0.6591], ["O", "4a", 0.3743, 0.0367, -0.0038], ["O", "4a", 0.4385, 0.1267, 0.5039], ["O", "4a", 0.4617, 0.2115, 0.1756], ["O", "4a", 0.5077, 0.3207, 0.4201]], "relaxed_in": "PBE", "starting_structure": "a calculated one from the Materials Project", "before_relaxation": {"space_group": "Cc", "cell": {"a": 10.587, "b": 14.959, "c": 9.133, "beta": 125.32}, "sites": [["Pb", "4a", 0, 0.0028, 0], ["Pb", "4a", 0.0849, 0.427, 0.8633], ["Pb", "4a", 0.1113, 0.2498, 0.2033], ["Bi", "4a", 0.339, 0.1659, 0.8565], ["P", "4a", 0.2539, 0.3718, 0.611], ["P", "4a", 0.3186, 0.0629, 0.4808], ["P", "4a", 0.4476, 0.31, 0.2259], ["O", "4a", 0.0512, 0.1249, 0.7032], ["O", "4a", 0.0855, 0.3457, 0.4472], ["O", "4a", 0.168, 0.0782, 0.293], ["O", "4a", 0.2547, 0.4061, 0.771], ["O", "4a", 0.2728, 0.3321, 0.095], ["O", "4a", 0.2838, 0.076, 0.6251], ["O", "4a", 0.3099, 0.4476, 0.5456], ["O", "4a", 0.3568, 0.2863, 0.668], ["O", "4a", 0.3775, 0.0361, 0.0036], ["O", "4a", 0.448, 0.1262, 0.515], ["O", "4a", 0.4724, 0.2127, 0.1838], ["O", "4a", 0.4931, 0.3193, 0.42]]}}, "values": {"volume_Å3_per_atom": 15.59, "density_g_per_cm3": 6.25, "formation_energy_eV_per_atom": -1.9, "band_gap_eV": 3.65, "least_direct_gap_eV": 3.73, "magnetic_order": "none"}, "notes_on_the_results": {"notes": ["Relaxed Pb₃Bi(PO₄)₃: space group Cc, 38 atoms in the primitive cell, 15.59 Å³ per atom, 6.25 g/cm³", "Neighbours: Pb1, Pb2 and Pb3 have 6 O at 2.38 to 2.81 Å [more O from 3.36 Å]. Bi has 6 O (3 at 2.24 to 2.27 and 3 at 2.56 to 2.57 Å). P1, P2 and P3 have 4 O at 1.54 to 1.58 Å. O1, O8 and O11 have 1 P at 1.56 to 1.57 Å, 1 Pb at 2.47 to 2.54 Å and 1 Bi at 2.56 to 2.57 Å. O2, O6 and O9 have 1 P at 1.57 to 1.58 Å, 1 Bi at 2.24 to 2.27 Å (P–O–Bi 142 to 145°) and 1 Pb at 2.75 to 2.81 Å. O3, O4 and O10 have 1 P at 1.54 to 1.55 Å and 2 Pb at 2.42 to 2.73 Å. O5, O7 and O12 have 1 P at 1.55 Å and 2 Pb (1 at 2.38 to 2.39 and 1 at 2.71 to 2.73 Å). The shortest Pb–Pb distance is 3.98 Å.", "Formation energy: −1.900 eV per atom, from fcc Pb (space group Fm-3m), rhombohedral Bi (space group R-3m), black P (space group Cmce; measured enthalpies usually start from red P or else from white P, which lies higher) and O₂ molecules.", "Magnetism: no moments survive from a start with parallel spins.", "Band gap (PBE): 3.65 eV, indirect, from the zone-boundary point k = (1, 0, −0.5) to a point near k = (0.08, 0.42, 0.19). The least direct gap is 3.73 eV, at a point near k = (0.07, 1, −0.46). Spin–orbit coupling, which is left out, may narrow this gap. In our tests on 266 insulators with bismuth, pooled over methods from PBE and r²SCAN to hybrids and G₀W₀, it took 0.45 eV off the gap in the median, and up to 1.7. Here k is in the reciprocal axes of the conventional cell."]}, "run_times": {"this_calculation": ["The learned potential PET-MAD, first guess at the structure, which DFT may not use (38 atoms): 12 s on 4 vCPUs (Intel Xeon).", "PBE single point, 2 runs (38 atoms): 26 s (3×3×3 k-mesh, spin-polarised) and 48 s (4×4×4 k-mesh) on 16 vCPUs.", "PBE relaxation (38 atoms, 3×3×3 k-mesh, 7 steps): 21 s on 16 vCPUs (AMD EPYC).", "PBE single point with band energies, 3 runs (38 atoms, 3×3×3 k-mesh): from 30 s (bands at 53 k-points) to 1.8 min (bands at 63 k-points) on 16 vCPUs, summing to 3.2 min.", "Together these used 77 vCPU-minutes."]}}